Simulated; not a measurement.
{"formula": "Fr5Br4Cl", "space_group": "Immm", "property": "spin–orbit splittings at the band edges", "method": {"name": "r²SCAN with spin–orbit coupling", "program": "dft", "known_error": "In our tests on 11 semiconductors with no atom heavier than tellurium, r²SCAN's split-off energies were typically 5% under the measured ones (in Carrier and Wei, arXiv:cond-mat/0403409), while its gaps are usually too narrow, and its spin splittings have had only one test against measurement (Sakano et al., arXiv:1205.3005)."}, "notes": ["The bands, and so the gap, were made self-consistent with spin–orbit coupling, with no atom moved.", "The crystal has an inversion, which with time reversal keeps every level twofold, so no band's spins are split.", "Coordinates of k are in the reciprocal axes of the conventional cell.", "The remaining notes are on the crystal's structure and ground state.", "Nearly all the compounds of Fr from which the hull is built are copies of like elements' compounds, so a missing competing phase is likelier than usual.", "The gap of a halide in r²SCAN+rVV10 is typically 25 to 35% too narrow, by our tests.", "With spin–orbit coupling a gap in r²SCAN+rVV10 is usually too narrow, so it needn't be nearer the real one than the gap without."], "structure": {"cell": {"a": 5.161, "b": 7.314, "c": 25.858}, "sites": [["Fr", "2a", 0, 0, 0], ["Fr", "4i", 0, 0, 0.2018], ["Fr", "4i", 0, 0, 0.4056], ["Br", "4j", 0.5, 0, 0.1004], ["Br", "4j", 0.5, 0, 0.3035], ["Cl", "2d", 0.5, 0, 0.5]], "relaxed_in": "r²SCAN+rVV10", "starting_structure": "a guess, made by putting other elements into another crystal's structure, with its cell estimated from like compounds, by learned potentials and a fit to DFT's volumes"}, "values": {"r²SCAN_gap_without_the_coupling_eV": 4.46, "r²SCAN_gap_with_the_coupling_eV": 4.26, "valence_top_at": "near k = (0.42, 0, 0)", "conduction_bottom_at": "Γ", "valence_spin_splitting_meV": 0, "valence_spin_splitting_coefficient_α_eV_Å": 0, "conduction_spin_splitting_meV": 0, "conduction_spin_splitting_coefficient_α_eV_Å": 0}, "ground_state": {"method": "r²SCAN+rVV10", "program": "dft", "energy_above_hull_meV_per_atom": 56, "magnetic_order": "none"}, "notes_on_the_results": {"notes": ["Without the coupling, neither edge is a threefold level that lies clear of the other bands, so no split-off energy is given."]}, "run_times": {"this_property": ["r²SCAN single point, 2 runs (10 atoms): 18 s (25 k-points) and 34 s (80 k-points) on 4 vCPUs (Intel Xeon).", "r²SCAN single point with band energies, 2 runs (10 atoms, 25 k-points): 23 s (bands at 8 k-points) and 36 s (bands at 36 k-points) on 4 vCPUs (Intel Xeon).", "r²SCAN+SOC single point with band energies (10 atoms, 25 k-points, with a search for the band edges over many further k-points): 5.2 min on 16 vCPUs (AMD EPYC).", "Together these used 91 vCPU-minutes."]}}